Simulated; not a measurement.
{"formula": "Na3AgHf2Se6", "space_group": "C2/m", "property": "orbital make-up of the electronic states", "method": {"name": "r²SCAN, with Löwdin's projections of the states", "program": "our DFT code", "known_error": "In our tests on 61 crystals, our DFT code and VASP agreed within 0.05 eV on a centre and 1 point on a share nine times in ten, but another choice of orbitals often changes a share by 10 to 60% of itself, and typically moves a centre by 0.1 eV, or by 0.3 for an early metal's d and 0.7 for a metal's p."}, "notes": ["Our DFT code projects the states on free atoms' orbitals, made orthogonal by Löwdin's method, and our own script averages over energy, so counts and shares are approximate.", "A shell's centre is the mean energy of the middle 80% of its filled states, over all its element's atoms, and its marks are the means around their 10% and 90% points. Its count includes its share of the bonds, so a formally empty shell has one too.", "Energies are from the valence-band top, and states are counted down to −12 eV, or −17 for Hf 5d and Se 4p. A shell may have gaps between its marks, so its centre is a mean and needn't be a level. Weight in a distant band can pull a mark far out, and the centre too.", "The shares of the highest filled and the lowest empty state are means over any states that are degenerate with them. Those within 0.3 eV can differ, since a flatter band nearby can outweigh that state.", "The rest of the states lies in shells that aren't named, such as most elements' outer s, or in no orbital, as between the atoms. Most metals' empty p shells aren't projected on, so their neighbours' counts and shares take in part of that weight.", "These states are calculated without spin–orbit coupling, which would split Hf 5d and Se 4p.", "The remaining notes are on the crystal's structure and ground state.", "r²SCAN puts Cu's and Ag's filled d levels too high, so such a compound's gap is typically 0.6 to 1.1 eV too narrow, and can close."], "values": {"filled_shells": {"Ag 4d": {"electrons_per_atom": 9.9, "centre_eV": -3.01, "lower_mark_eV": -3.9, "upper_mark_eV": -1.3}, "Hf 5d": {"electrons_per_atom": 2.6, "centre_eV": null, "lower_mark_eV": null, "upper_mark_eV": -1.5}, "Se 4p": {"electrons_per_atom": 4.9, "centre_eV": -2.52, "lower_mark_eV": -4.2, "upper_mark_eV": -0.7}}, "shares_within_0.3_eV_of_the_valence_band_top_percent": {"Se 4p": 74, "Ag 4d": 18, "Hf 5d": 5, "the rest": 3}, "shares_within_0.3_eV_of_the_conduction_band_bottom_percent": {"Hf 5d": 72, "Se 4p": 11, "Ag 4d": 1, "the rest": 16}, "shares_of_the_highest_filled_state_percent": {"Se 4p": 79, "Ag 4d": 16, "Hf 5d": 4, "the rest": 1}, "shares_of_the_lowest_empty_state_percent": {"Hf 5d": 71, "Se 4p": 8, "Ag 4d": 1, "the rest": 20}}, "structure": {"cell": {"a": 6.869, "b": 11.91, "c": 7.239, "beta": 108.56}, "sites": [["Na", "2a", 0, 0, 0], ["Na", "4g", 0, 0.3434, 0], ["Ag", "2d", 0, 0.5, 0.5], ["Hf", "4h", 0, 0.1688, 0.5], ["Se", "4i", 0.2169, 0, 0.7207], ["Se", "8j", 0.2453, 0.1792, 0.276]], "relaxed_in": "r²SCAN", "starting_structure": "a calculated one from the Alexandria database"}, "ground_state": {"method": "r²SCAN", "program": "our DFT code", "energy_above_hull_meV_per_atom": 19, "magnetic_order": "none"}, "notes_on_the_results": {"notes": ["Part of Hf 5d lies far down, among the s bands, which pull its lower mark down to −10.6 eV, and can pull its centre too, which comes out at −3.62 eV, so neither is given as a value."]}, "run_times": {"this_property": ["Our DFT code, r²SCAN single point with density of states (12 atoms, 100 k-points, 800-point k-mesh for the density of states): 59 s on 16 vCPUs (Intel Xeon)."]}}